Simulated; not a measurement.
{"fragment": "CpH", "formula": "C5H6", "covered_by": "CO*, 8 in the cell, or 7.9 a nm²", "abbreviations": {"CpH": "cyclopentadiene, C5H6"}, "face": "Rh(111)", "about": "Part of a network of reactions for the thermal atomic layer deposition of Rh on itself. The slab was cut from the crystal at rev-vdW-DF2's lattice (a = 3.811 Å), and is 6.6 Å thick, with its lowest 50% of atoms held. In rev-vdW-DF2's tests of this slab with Cl, CO and an adatom, a finer k-mesh than the energies' moved an energy of adsorption by up to 0.01 eV (0.6%), a wider cell (where the site was the same) by 0.04 eV (2.1%), and more held layers by 0.06 eV (3.0%), where the percentages are of those energies' mean size. The clean slab has no moment in rev-vdW-DF2, but r²SCAN+rVV10 has a magnetic state that is 3 meV an atom lower, which isn't used.", "method": "Plane-wave PAW DFT in our DFT code. rev-vdW-DF2 made the structures and vibrations, from starts that learned potentials proposed, and r²SCAN+rVV10, optB88-vdW and RPBE are single points on those structures. optB88-vdW is close kin to rev-vdW-DF2, so their agreement shows little. RPBE has no dispersion, so it binds large fragments too weakly, to the slab and to each other. A star marks what is adsorbed. Energies are electronic, with no zero-point energy unless they say so. PET-MAD ran with D3 dispersion. The slab is Rh64, with its lowest 32 atoms held, in a cell of 1.01 nm² by 22.5 Å, with a dipole correction. Its k-mesh is 2×2 shifted for structures and 3×3 shifted for energies, which are extrapolated from a Gaussian smearing of 0.2 eV. Each energy had a search for lower electronic states. rev-vdW-DF2's also tested for a magnet, and the other methods have spin only where it found one. In a bond or a structure the slab's atoms are marked (s) and the layer's (l), and z is from the slab's highest atom under the layer alone. Atoms count as bonded within 1.22 times the sum of their covalent radii plus 0.1 Å, and hollows of different stacking aren't told apart. Wavenumbers are with the slab held still, so by the reduced mass the stretch of a bond to one of its atoms is too low, by up to about half where that atom is much the lighter. The layer is held still too, so the stretch of a heavy atom's bond to one of its light atoms can be several times too low. The layer's copies are spectators, and whatever the equation names is added to them. Every structure has that same count, which stay whole on the slab but are arranged anew, and its energy is taken against the layer alone, as its own search arranged it, which needn't be the lowest way. What is added can squeeze the spectators into the rest of a small cell, which can cost more than on a wide face at this coverage. Only a metal atom that is added, bare or in a complex, may bond to spectators, and not if one of its ligands is their like. Any other bond to one counts as another species, and so as another step. Whether such a layer would form, or last at a process's temperature, isn't tested here.", "the_layer_alone_in_rev-vdW-DF2": {"copies_by_their_bonds": {"C to 3 Rh": 8}}, "known_errors": ["Against 9 binding energies of H, O and small molecules on Ru, Rh and Ir, derived from measurements, the mean absolute error was 0.33 eV (29% of the mean size) in rev-vdW-DF2, 0.49 (43%) in r²SCAN+rVV10, 0.33 (29%) in optB88-vdW and 0.29 (25%) in RPBE. In rev-vdW-DF2, all of them were too strong. RPBE's error is mostly that of NH₃ and two alkanes, which it binds too weakly or not at all. In rev-vdW-DF2, 7 differences between them of over 0.2 eV (0.61 on average) were 25% off, and 100% had the right sign. So rev-vdW-DF2 missed our pass mark (0.2 eV and 25%, with differences under 50% off and 85% right in sign). Trends between faces are barely tested. No measured case had a halogen, a precursor or a large ligand, or was on Mo or a compound.", "That check is of clean faces. Among spectators only two values were checked, water's binding among O on Ru and CO's barrier to burning among O on Rh (with 0.44 of a layer, against the measured 0.5), and the mean absolute error was 0.18 eV (20% of the mean size) in rev-vdW-DF2, 0.33 (37%) in r²SCAN+rVV10, 0.18 (21%) in optB88-vdW and 0.27 (30%) in RPBE. These are too few for a pass.", "A lower arrangement may exist. A fragment that is no step's reactant has seldom had such a start.", "Of 161 random states and tops on covered faces, a search twice as long from another seed found one lower by over 0.1 eV for 29 (18%), by 1.12 eV at most, and only a higher one for 25. It found one for 1 of the 2 that had none.", "In 14 random cases with no spin in the narrower cells, VASP's r²SCAN+rVV10 gave the saddles' heights over their two ends within 0.008 eV of this program's on average (1.0% of their mean size), and 0.04 eV at worst."], "search": "The learned potential PET-MAD relaxed 56 starts, and then 32 changes to the lowest. Some were set aside, as it broke up (1 start). Another learned potential relaxed the lowest again. DFT relaxed 5 of the proposed structures.", "reaction": "CpH(g) → CpH*", "its_energy_eV": {"covered": {"rev-vdW-DF2": -1.91, "r²SCAN+rVV10": -2.42, "optB88-vdW": -1.83, "RPBE": 0.45, "range": "2.87 eV, 174% of their mean size (0.59 eV without RPBE)", "signs": "differ, but only by RPBE's"}, "clean": {"rev-vdW-DF2": -2.29, "r²SCAN+rVV10": -2.66, "optB88-vdW": -2.19, "RPBE": -0.8}}, "rise_from_the_clean_face_eV": {"rev-vdW-DF2": 0.38, "r²SCAN+rVV10": 0.24, "optB88-vdW": 0.35, "RPBE": 1.25, "range": "1.01 eV, 182% of their mean size (0.14 eV without RPBE)", "signs": "agree"}, "in_rev-vdW-DF2": {"bonded": "C to 1 Rh (×4)", "bonded_on_the_clean_face": "C to 1 Rh (×4)", "bonds_to_the_slab_Å": {"C1–Rh(s)": [2.24], "C3–Rh(s)": [2.25], "C5–Rh(s)": [2.14], "C10–Rh(s)": [2.15]}, "own_bonds_Å": {"C1–C3": 1.43, "C3–C5": 1.47, "C5–C7": 1.51, "C1–C10": 1.47, "C7–C10": 1.51}, "bader_charge_e": 0.17, "bader_charges_e": {"C1": -0.1, "C3": -0.09, "C5": -0.08, "C7": 0.03, "C10": -0.09}, "work_function_eV": {"the_layer_alone": 7.17, "with_it": 6.37}, "wavenumbers_cm-1": "129 151 166 246 306 356 459 561 708 743 845 851 861 921 939 959 980 995 1027 1045 1066 1210 1239 1275 1317 1347 1380 2831 2962 3109 3112 3116 3122", "to_the_nearest_spectators_Å": ["H9–O(l) 2.27", "H6–O(l) 2.32", "H2–O(l) 2.33"], "structure_Å": "C1 0.00 0.00 2.08; H2 -1.01 0.11 2.48; C3 0.73 -1.23 2.08; H4 0.33 -2.17 2.47; C5 2.16 -0.93 2.07; H6 2.85 -1.66 2.50; C7 2.28 0.51 2.52; H8 2.31 0.53 3.64; H9 3.18 1.05 2.20; C10 0.97 1.11 2.06; H11 0.66 2.06 2.50; Rh(s) -0.16 -0.91 0.04; Rh(s) 2.46 -0.92 -0.06; Rh(s) 1.14 1.37 -0.06; O(l) 5.13 2.14 2.56; O(l) 5.08 -2.28 2.55; O(l) -3.31 0.44 2.65"}, "run_times": ["a search for a fragment's layers with the learned potential PET-MAD (104 atoms): 1,546 s on 16 vCPUs (AMD EPYC).", "anneals by molecular dynamics, and relaxations with a learned potential, and not DFT (80 atoms): 103 s on one shared H100.", "relaxations with a learned potential, and not DFT, 2 runs (80 to 91 atoms): 1 to 2 s each on one shared H100.", "rev-vdW-DF2 relaxation of a slab in our DFT code, 9 runs (80 to 91 atoms): 43 to 450 s each on 16 vCPUs (AMD EPYC, Intel Xeon).", "rev-vdW-DF2 single point on a slab in our DFT code, with a search for lower electronic states, 4 runs (80 to 91 atoms): 22 to 773 s each on 16 vCPUs (AMD EPYC, Intel Xeon).", "a search for a fragment's poses with the learned potential PET-MAD (75 atoms): 363 s on 16 vCPUs (AMD EPYC).", "a search for a fragment's poses among spectators with the learned potential PET-MAD (91 atoms): 261 s on 16 vCPUs (AMD EPYC).", "r²SCAN+rVV10 single point on a slab in our DFT code, with a search for lower electronic states, 2 runs (80 to 91 atoms): 198 to 302 s each on 16 vCPUs (AMD EPYC, Intel Xeon).", "optB88-vdW single point on a slab in our DFT code, with a search for lower electronic states, 2 runs (80 to 91 atoms): 42 to 107 s each on 16 vCPUs (AMD EPYC, Intel Xeon).", "RPBE single point on a slab in our DFT code, with a search for lower electronic states, 2 runs (80 to 91 atoms): 41 to 61 s each on 16 vCPUs (AMD EPYC, Intel Xeon).", "rev-vdW-DF2 force constants of an adsorbate by finite differences in our DFT code, 2 runs (91 atoms): 1,225 to 1,978 s each on 16 vCPUs (Intel Xeon)."]}